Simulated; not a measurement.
{"formula": "CrPSeS3", "space_group": "C2/m", "property": "infrared spectrum", "method": {"name": "r²SCAN+rVV10, from the harmonic vibrations at Γ and the Born charges, with those charges from Berry phases, and with the electronic permittivity in HSE06", "program": "dft", "known_error": "In our tests of r²SCAN on 200 measured infrared and Raman lines of 41 crystals, half of the frequencies were within 1.6% and nine in ten within 7%, soft ones worst, but no intensity was compared with a measurement; none of those tests was on a magnet."}, "notes": ["In our tests HSE06's electronic permittivity was 5% below the measured one in MnO, and 7 to 25% below PBEsol+U's in four oxides.", "By symmetry, the optical modes are 10Ag + 8Bg, seen in Raman spectra alone; and 6Au + 9Bu, seen in infrared spectra alone.", "Only a few kinds of bond are examined in naming a mode's motion, so it may also stretch others.", "The lines are at their harmonic, transverse frequencies. Stability away from Γ wasn't calculated. Intensities are areas, averaged over directions and for a mole of the formula as it's written. A relative one has the largest as 100, and is null where symmetry forbids the line. Brackets give the direction of the field that is absorbed. Only the main shares of the kinetic energy are given.", "The remaining notes are on the crystal's structure and ground state.", "Without a U, the gap in r²SCAN+rVV10 of a compound with moments on an open d shell can be several times too narrow.", "r²SCAN+rVV10 can choose the wrong magnetic order, or give one to a crystal that really has none."], "caution": "The crystal's structure or ground state is in some doubt; see the notes after the results.", "values": {"infrared_active_lines": 15, "strongest_line_cm-1": 465, "its_intensity_km_per_mol": 691, "total_intensity_km_per_mol": 1839, "highest_polar_longitudinal_frequency_cm-1": 604, "lines": [{"frequency_cm-1": 86, "symmetry": "Bg", "relative_intensity": null, "raman_active": true, "kinetic_energy": "S 52%, Se 32%, Cr 16%"}, {"frequency_cm-1": 101, "symmetry": "Ag", "relative_intensity": null, "raman_active": true, "kinetic_energy": "Se 46%, S 35%, P 19%"}, {"frequency_cm-1": 114, "symmetry": "Bg", "relative_intensity": null, "raman_active": true, "kinetic_energy": "S 58%, P 21%"}, {"frequency_cm-1": 136, "symmetry": "Au (∥ b)", "relative_intensity": 1, "raman_active": false, "kinetic_energy": "S 82%"}, {"frequency_cm-1": 149, "symmetry": "Bg", "relative_intensity": null, "raman_active": true, "kinetic_energy": "S 59%, Cr 29%"}, {"frequency_cm-1": 152, "symmetry": "Ag", "relative_intensity": null, "raman_active": true, "kinetic_energy": "Se 58%, S 16%"}, {"frequency_cm-1": 153, "symmetry": "Bu (⊥ b)", "relative_intensity": 3, "raman_active": false, "kinetic_energy": "Se 50%, S 29%"}, {"frequency_cm-1": 160, "symmetry": "Ag", "relative_intensity": null, "raman_active": true, "kinetic_energy": "S 57%, Se 29%"}, {"frequency_cm-1": 181, "symmetry": "Au (∥ b)", "relative_intensity": 0, "raman_active": false, "kinetic_energy": "S 50%, Se 36%"}, {"frequency_cm-1": 190, "symmetry": "Bg", "relative_intensity": null, "raman_active": true, "kinetic_energy": "Se 43%, S 38%"}, {"frequency_cm-1": 193, "symmetry": "Bu (⊥ b)", "relative_intensity": 0, "raman_active": false, "kinetic_energy": "S 48%, Se 41%"}, {"frequency_cm-1": 199, "symmetry": "Ag", "relative_intensity": null, "raman_active": true, "kinetic_energy": "S 73%"}, {"frequency_cm-1": 200, "symmetry": "Bu (⊥ b)", "relative_intensity": 1, "raman_active": false, "kinetic_energy": "S 88%"}, {"frequency_cm-1": 222, "symmetry": "Au (∥ b)", "relative_intensity": 2, "raman_active": false, "kinetic_energy": "Cr 43%, S 34%"}, {"frequency_cm-1": 227, "symmetry": "Bg", "relative_intensity": null, "raman_active": true, "kinetic_energy": "Cr 58%, S 31%"}, {"frequency_cm-1": 229, "symmetry": "Bu (⊥ b)", "relative_intensity": 13, "raman_active": false, "kinetic_energy": "S 50%, Cr 24%"}, {"frequency_cm-1": 230, "symmetry": "Ag", "relative_intensity": null, "raman_active": true, "kinetic_energy": "S 56%, Se 22%"}, {"frequency_cm-1": 261, "symmetry": "Au (∥ b)", "relative_intensity": 10, "raman_active": false, "kinetic_energy": "S 81%"}, {"frequency_cm-1": 266, "symmetry": "Ag", "relative_intensity": null, "raman_active": true, "kinetic_energy": "S 48%, Cr 46%"}, {"frequency_cm-1": 271, "symmetry": "Bg", "relative_intensity": null, "raman_active": true, "kinetic_energy": "S 68%, Cr 26%"}, {"frequency_cm-1": 280, "symmetry": "Bu (⊥ b)", "relative_intensity": 5, "raman_active": false, "kinetic_energy": "Cr 46%, S 32%"}, {"frequency_cm-1": 291, "symmetry": "Ag", "relative_intensity": null, "raman_active": true, "kinetic_energy": "S 67%, Se 17%"}, {"frequency_cm-1": 306, "symmetry": "Au (∥ b)", "relative_intensity": 17, "raman_active": false, "kinetic_energy": "S 77%, Cr 22%"}, {"frequency_cm-1": 328, "symmetry": "Bu (⊥ b)", "relative_intensity": 27, "raman_active": false, "kinetic_energy": "Cr 43%, S 39%"}, {"frequency_cm-1": 335, "symmetry": "Bg", "relative_intensity": null, "raman_active": true, "kinetic_energy": "S 56%, Cr 43%"}, {"frequency_cm-1": 355, "symmetry": "Ag", "relative_intensity": null, "raman_active": true, "kinetic_energy": "S 70%, P 15%"}, {"frequency_cm-1": 361, "symmetry": "Bu (⊥ b)", "relative_intensity": 2, "raman_active": false, "kinetic_energy": "S 69%, Cr 16%"}, {"frequency_cm-1": 465, "symmetry": "Bu (⊥ b)", "relative_intensity": 100, "raman_active": false, "kinetic_energy": "P 67%, S 26%", "motion": "stretches P–S"}, {"frequency_cm-1": 479, "symmetry": "Ag", "relative_intensity": null, "raman_active": true, "kinetic_energy": "P 62%, S 30%", "motion": "stretches P–S"}, {"frequency_cm-1": 520, "symmetry": "Ag", "relative_intensity": null, "raman_active": true, "kinetic_energy": "P 51%, S 49%", "motion": "stretches P–S"}, {"frequency_cm-1": 528, "symmetry": "Bu (⊥ b)", "relative_intensity": 29, "raman_active": false, "kinetic_energy": "P 53%, S 45%", "motion": "stretches P–S"}, {"frequency_cm-1": 577, "symmetry": "Bg", "relative_intensity": null, "raman_active": true, "kinetic_energy": "P 60%, S 38%", "motion": "stretches P–S"}, {"frequency_cm-1": 585, "symmetry": "Au (∥ b)", "relative_intensity": 54, "raman_active": false, "kinetic_energy": "P 60%, S 40%", "motion": "stretches P–S"}]}, "structure": {"cell": {"a": 11.005, "b": 7.405, "c": 6.162, "beta": 92.78}, "sites": [["Cr", "4g", 0, 0.2493, 0], ["P", "4i", 0.2059, 0, 0.8392], ["Se", "4i", 0.1304, 0, 0.1711], ["S", "4i", 0.394, 0, 0.8056], ["S", "8j", 0.135, 0.2298, 0.7072]], "relaxed_in": "r²SCAN+rVV10", "starting_structure": "a calculated one from the Open Quantum Materials Database"}, "ground_state": {"method": "r²SCAN+rVV10", "program": "dft", "energy_above_hull_meV_per_atom": 3, "magnetic_order": "antiferromagnetic", "kind_of_order_is_decided_in_this_method": false}, "notes_on_the_results": {"notes": ["The Born charges, as means over directions and each element's atoms, are 1.81 for Cr, 2.64 for P, −0.27 for Se and −1.39 for S. A line's dipole needn't follow from the mean Born charges, since their principal values run from 0.77 to 2.63 for Cr, from 0.77 to 4.47 for P, from −0.65 to 0.19 for Se and from −3.15 to −0.32 for S.", "The remaining notes are on the crystal's structure and ground state.", "The magnetic order is undecided, since the lowest states are too close to rank with confidence."]}, "run_times": {"this_property": ["r²SCAN+rVV10 finite-difference Γ-point phonons with their ground state (24 atoms, 50 k-points, spin-polarised): 17 min on 16 vCPUs (Intel Xeon).", "r²SCAN+rVV10 single point with Berry-phase polarisation, 22 runs (24 atoms, 108 k-points, spin-polarised): 24 s to 2.7 min each on 16 vCPUs (Intel Xeon), summing to 35 min.", "HSE06 single point (24 atoms, 18 k-points, spin-polarised): 63 s on 16 vCPUs (Intel Xeon).", "HSE06 DFPT permittivity and Born charges with their ground state (24 atoms, 18 k-points, further k-points of its own for the field's response, spin-polarised): 13 min on 32 vCPUs (Intel Xeon).", "Together these used 21 vCPU-hours."]}}